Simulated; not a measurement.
{"material": "amorphous Be₂Y₂O₅ on monolayer WSe₂", "family": "amorphous insulators on monolayer channels", "design": {"channel": "WSe2", "host": "Be", "guest": "Y", "share": 0.5, "nitrogen": 0}, "what": "one periodic stack of amorphous Be₂Y₂O₅ and monolayer WSe₂, with two interfaces", "formula": "Be30W12Y30H8O79Se24", "method": "A stack is periodic, with one perfect trigonal prismatic sheet of 12 formula units between the two faces of a film of the insulator. The film was melted and quenched alone by the learned potential PET-MAD, with every mass set to 25 u, and four hydrogens on each face, which extra anions balance (two H₂O in an oxide). Restraints kept it within 21 Å, the anions apart, and each hydrogen on an anion near its face. That potential, with D3's dispersion, laid the sheet on the film and set the stack's height. Then r²SCAN+rVV10 relaxed its atoms for up to about eight steps at Γ, and r²SCAN at one other k-point lined up the sheet and the film's middle by the potentials at their atoms. The insulator's edges are medians over 6 cells of the glass alone, which PET-MAD quenched and r²SCAN relaxed. They are from PBE0 with 1/ε∞ of exact exchange, in one snapshot of PET-MAD's zero-point and 300 K vibrations. The sheet is cut from the 2H crystal, as r²SCAN+rVV10 relaxes that. Its edges are the free sheet's in HSE06, each moved as spin–orbit coupling moves r²SCAN's. The code is our DFT code, but for the crystal, the spin–orbit shifts and the glass's ε∞, which are VASP's.", "check_against_measurements": {"summary": "This method failed its check, against 20 barriers for holes by photoemission on MoS₂ and WS₂ of one or more layers. A change of insulator was 1.31 eV off (root mean square), where 0.5 was allowed and predicting no change gives 1.28. The values were 1.0 eV off, and the worst, one each of TiO₂ and ZnO, 2.5 eV. Three changes of channel on silica were 0.95 eV off, against 0.57. Six conduction edges by internal photoemission were from 0.4 eV too low to 1.4 eV too high. These figures are from before hydrogen was tethered to the anions in the melt. The channel's gap, which the barrier for electrons subtracts, is unchecked, as are the density, the permittivity and the bonds.", "properties": {}}, "caveats": ["The barriers rest on the dipoles of the film's faces, which the potential and the assumed amount of hydrogen set, and the standard errors leave that out. The potential feels no long-range field, and nothing keeps a film unpolarised. So a stack's barriers are for the film's middle, between faces whose own can differ by 2 eV. An insulator that is grown on a sheet may meet it quite differently, and its screening of the sheet's gap isn't included.", "A stack has a gap if r²SCAN gives it over 0.3 eV at its one k-point. The others are averaged in, and the mean is unsound if they are the majority.", "By our own rule, a cell is partly crystallised if its cations' strongest Bragg peak is over half a perfect crystal's. Glassy ones have 0.15 to 0.4 of it, and some lie between.", "The hybrid's gaps of these glasses can miss those of real films by about 2 eV either way. Silica's is 9.9 eV against a measured 8.9 (Afanas'ev and Stesmans, 2000).", "The quick quench leaves defects in some films, such as molecules of water, or silicon with under four anions."], "this_stack": {"electron_barrier_ev": 2.846, "hole_barrier_ev": 1.969, "r2scan_gap_at_one_k_point_ev": 2.233}, "mean_of_all_stacks": {"electron_barrier_ev": 2.853, "hole_barrier_ev": 1.963, "percent_with_a_gap": 100.0}, "partly_crystallised": false, "strongest_bragg_peak_of_the_cations": 0.143, "closest_pair_across_without_hydrogen": {"atoms": "Se–Be", "angstrom": 2.93}, "hydrogens_on_no_anion": 0, "oxygens_with_two_or_more_hydrogens": 0, "quench_ps": 14.7, "structure_from_learned_potential": {"lattice_angstrom": [[11.424, 0.0, 0.0], [-5.712, 9.894, 0.0], [0.0, 0.0, 24.456]], "sites_fractional": [["W", 0.1702, 0.6734, 0.0679], ["Se", 0.836, 0.3383, 0.0011], ["Se", 0.8353, 0.3379, 0.1358], ["W", 0.3355, 0.0049, 0.0673], ["Se", 0.003, 0.6712, 0.9998], ["Se", 0.0028, 0.6724, 0.1356], ["W", 0.1689, 0.1716, 0.0673], ["Se", 0.8359, 0.8378, 0.9988], ["Se", 0.8361, 0.8391, 0.1344], ["W", 0.3373, 0.5051, 0.0677], ["Se", 0.0028, 0.173, 0.9991], ["Se", 0.0017, 0.1708, 0.136], ["W", 0.5029, 0.8385, 0.0668], ["Se", 0.1707, 0.5062, 0.001], ["Se", 0.1701, 0.5058, 0.1358], ["W", 0.5013, 0.3373, 0.0676], ["Se", 0.1691, 0.0049, 0.9991], ["Se", 0.1689, 0.005, 0.1353], ["W", 0.6691, 0.6718, 0.0671], ["Se", 0.3361, 0.3384, 0.9993], ["Se", 0.3351, 0.3376, 0.1357], ["W", 0.8361, 0.0053, 0.0667], ["Se", 0.5027, 0.6711, 0.9989], ["Se", 0.5036, 0.6728, 0.1353], ["W", 0.668, 0.1708, 0.0675], ["Se", 0.3356, 0.8384, 0.9991], ["Se", 0.3376, 0.8395, 0.1354], ["W", 0.8361, 0.5055, 0.068], ["Se", 0.5017, 0.1711, 0.9993], ["Se", 0.502, 0.1712, 0.1357], ["W", 0.0028, 0.8386, 0.0671], ["Se", 0.6689, 0.5036, 0.9999], ["Se", 0.6687, 0.5052, 0.1356], ["W", 0.003, 0.338, 0.0684], ["Se", 0.6695, 0.006, 0.9985], ["Se", 0.6695, 0.0046, 0.1349], ["Be", 0.4742, 0.7884, 0.6177], ["Be", 0.927, 0.6223, 0.8409], ["O", 0.5217, 0.1913, 0.3104], ["O", 0.9617, 0.3002, 0.505], ["Y", 0.0796, 0.0113, 0.3875], ["Be", 0.2323, 0.2011, 0.8201], ["Y", 0.7037, 0.4586, 0.7531], ["O", 0.9346, 0.0147, 0.3291], ["Be", 0.7966, 0.8352, 0.5058], ["O", 0.7176, 0.1255, 0.7081], ["Be", 0.631, 0.5147, 0.3592], ["Y", 0.5564, 0.5894, 0.6594], ["O", 0.3578, 0.7471, 0.5786], ["O", 0.6717, 0.2582, 0.8882], ["O", 0.76, 0.5393, 0.3133], ["O", 0.8556, 0.5849, 0.6935], ["O", 0.95, 0.7834, 0.3601], ["O", 0.3813, 0.83, 0.3515], ["Be", 0.311, 0.9145, 0.7449], ["O", 0.8552, 0.6658, 0.7993], ["O", 0.8006, 0.3294, 0.7773], ["Y", 0.3932, 0.1976, 0.6933], ["Be", 0.631, 0.4657, 0.444], ["Y", 0.5371, 0.9356, 0.7051], ["O", 0.36, 0.8197, 0.762], ["Y", 0.8016, 0.3043, 0.5577], ["O", 0.631, 0.7524, 0.4919], ["O", 0.8991, 0.2344, 0.6175], ["Be", 0.5829, 0.1377, 0.4589], ["O", 0.4823, 0.6637, 0.4161], ["O", 0.357, 0.6019, 0.8064], ["O", 0.2374, 0.3385, 0.851], ["O", 0.0703, 0.1959, 0.4121], ["Be", 0.0581, 0.3226, 0.6103], ["Y", 0.3995, 0.6231, 0.5173], ["Y", 0.2659, 0.7857, 0.4235], ["O", 0.7385, 0.7873, 0.6662], ["Be", 0.1123, 0.3707, 0.5281], ["O", 0.6243, 0.069, 0.8096], ["O", 0.0987, 0.4814, 0.5772], ["Y", 0.1358, 0.4936, 0.8113], ["Y", 0.7663, 0.8277, 0.3585], ["Be", 0.771, 0.5559, 0.5405], ["Be", 0.6725, 0.1846, 0.7569], ["O", 0.6131, 0.2744, 0.5951], ["O", 0.1376, 0.3527, 0.668], ["O", 0.5858, 0.1582, 0.3981], ["O", 0.8273, 0.015, 0.8095], ["O", 0.354, 0.2741, 0.7745], ["O", 0.445, 0.1067, 0.4857], ["O", 0.8748, 0.2689, 0.3985], ["Y", 0.0363, 0.4456, 0.4381], ["Y", 0.2895, 0.3288, 0.4278], ["O", 0.4406, 0.8315, 0.4759], ["O", 0.9006, 0.5404, 0.5671], ["O", 0.1358, 0.7532, 0.6527], ["Be", 0.0409, 0.5688, 0.5463], ["O", 0.7017, 0.6172, 0.4145], ["Y", 0.8267, 0.2196, 0.8484], ["O", 0.9836, 0.4221, 0.3031], ["O", 0.2683, 0.176, 0.4937], ["O", 0.5669, 0.4001, 0.68], ["O", 0.2135, 0.9402, 0.7742], ["O", 0.5986, 0.5885, 0.7509], ["O", 0.3249, 0.1535, 0.3938], ["Y", 0.2202, 0.5949, 0.6515], ["Be", 0.0276, 0.9975, 0.6815], ["O", 0.1855, 0.5822, 0.3748], ["Be", 0.0544, 0.5379, 0.3409], ["Be", 0.6348, 0.4018, 0.626], ["O", 0.0599, 0.6333, 0.8244], ["Y", 0.816, 0.999, 0.621], ["O", 0.4456, 0.7143, 0.6722], ["O", 0.6748, 0.938, 0.4078], ["O", 0.7631, 0.1609, 0.3011], ["O", 0.0032, 0.3932, 0.8884], ["O", 0.2861, 0.9784, 0.5858], ["Be", 0.2543, 0.8962, 0.6392], ["O", 0.7622, 0.7507, 0.2615], ["O", 0.0004, 0.2695, 0.7883], ["Be", 0.2942, 0.365, 0.5949], ["O", 0.5907, 0.8318, 0.7754], ["Be", 0.6876, 0.6072, 0.2835], ["Be", 0.9737, 0.1172, 0.7826], ["Be", 0.6995, 0.4013, 0.8789], ["Y", 0.9014, 0.7167, 0.6236], ["O", 0.8371, 0.9767, 0.5358], ["O", 0.6744, 0.1258, 0.503], ["O", 0.2194, 0.4516, 0.4807], ["O", 0.8957, 0.8996, 0.4438], ["Be", 0.1114, 0.2112, 0.6865], ["Be", 0.6785, 0.9695, 0.802], ["Be", 0.5657, 0.82, 0.4463], ["O", 0.8448, 0.5238, 0.8891], ["O", 0.5751, 0.3757, 0.3894], ["Y", 0.8537, 0.0955, 0.4612], ["O", 0.0918, 0.0892, 0.7973], ["O", 0.9487, 0.5601, 0.3798], ["Y", 0.5807, 0.0054, 0.3398], ["O", 0.0837, 0.6311, 0.487], ["Be", 0.1055, 0.9785, 0.7687], ["Y", 0.044, 0.7033, 0.7417], ["O", 0.9617, 0.1001, 0.7026], ["Y", 0.4883, 0.3046, 0.5304], ["O", 0.3653, 0.9775, 0.6857], ["Y", 0.778, 0.796, 0.7584], ["O", 0.5911, 0.8263, 0.3007], ["O", 0.3597, 0.2761, 0.6016], ["O", 0.5933, 0.4074, 0.8421], ["O", 0.0876, 0.5283, 0.725], ["Y", 0.4638, 0.9691, 0.5476], ["Be", 0.5852, 0.6279, 0.4491], ["O", 0.9928, 0.8837, 0.7262], ["O", 0.6755, 0.5351, 0.5941], ["O", 0.2782, 0.4001, 0.3388], ["O", 0.9856, 0.9424, 0.6202], ["O", 0.706, 0.4414, 0.4932], ["O", 0.5898, 0.9357, 0.6144], ["Y", 0.1704, 0.0862, 0.574], ["Be", 0.484, 0.2143, 0.3743], ["O", 0.3827, 0.5189, 0.5962], ["O", 0.845, 0.7238, 0.528], ["Y", 0.9661, 0.2229, 0.3275], ["O", 0.2936, 0.1412, 0.8689], ["Y", 0.9264, 0.2979, 0.7096], ["Be", 0.4302, 0.7445, 0.7843], ["O", 0.1747, 0.9139, 0.4438], ["Y", 0.946, 0.7246, 0.4518], ["O", 0.144, 0.2825, 0.57], ["O", 0.5485, 0.2075, 0.7512], ["Y", 0.4886, 0.1742, 0.8356], ["Y", 0.3981, 0.6397, 0.3373], ["O", 0.179, 0.1261, 0.6746], ["Y", 0.7624, 0.3344, 0.3405], ["Be", 0.8927, 0.6362, 0.3448], ["O", 0.4927, 0.4716, 0.4751], ["Be", 0.3054, 0.082, 0.4551], ["Y", 0.4459, 0.4699, 0.8128], ["O", 0.5633, 0.5724, 0.3185], ["H", 0.4797, 0.2017, 0.2783], ["H", 0.6357, 0.8162, 0.2688], ["H", 0.3383, 0.3819, 0.3172], ["H", 0.8504, 0.7909, 0.2456], ["H", 0.2243, 0.0611, 0.8863], ["H", 0.205, 0.315, 0.8878], ["H", 0.9029, 0.4882, 0.9005], ["H", 0.0469, 0.4172, 0.9236]]}, "structure_after_r2scan": {"lattice_angstrom": [[11.424, 0.0, 0.0], [-5.712, 9.894, 0.0], [0.0, 0.0, 24.456]], "sites_fractional": [["W", 0.1764, 0.7273, 0.0916], ["Se", 0.8437, 0.3942, 0.0232], ["Se", 0.8421, 0.3932, 0.1604], ["W", 0.3427, 0.0606, 0.0911], ["Se", 0.0096, 0.7268, 0.0232], ["Se", 0.0094, 0.7276, 0.1598], ["W", 0.1762, 0.227, 0.0913], ["Se", 0.8432, 0.8945, 0.0226], ["Se", 0.8434, 0.8965, 0.1585], ["W", 0.3427, 0.5602, 0.0912], ["Se", 0.0101, 0.2284, 0.0233], ["Se", 0.0091, 0.2268, 0.16], ["W", 0.51, 0.8943, 0.0909], ["Se", 0.1758, 0.5605, 0.0233], ["Se", 0.177, 0.561, 0.1602], ["W", 0.5089, 0.3933, 0.0908], ["Se", 0.1763, 0.0609, 0.0227], ["Se", 0.1763, 0.0605, 0.1597], ["W", 0.6768, 0.7275, 0.0911], ["Se", 0.3423, 0.3935, 0.0227], ["Se", 0.3429, 0.3937, 0.1596], ["W", 0.8425, 0.0615, 0.0908], ["Se", 0.5098, 0.727, 0.0228], ["Se", 0.51, 0.7273, 0.1592], ["W", 0.6765, 0.2272, 0.091], ["Se", 0.3425, 0.8936, 0.0229], ["Se", 0.3439, 0.8945, 0.1596], ["W", 0.8429, 0.5599, 0.0916], ["Se", 0.5095, 0.227, 0.0225], ["Se", 0.5097, 0.2274, 0.1592], ["W", 0.0099, 0.8945, 0.0911], ["Se", 0.6767, 0.5604, 0.0229], ["Se", 0.6748, 0.5593, 0.1591], ["W", 0.0095, 0.3943, 0.0921], ["Se", 0.6761, 0.0611, 0.0223], ["Se", 0.676, 0.0606, 0.1596], ["Be", 0.4708, 0.7763, 0.6124], ["Be", 0.9209, 0.6086, 0.8379], ["O", 0.5214, 0.1817, 0.3041], ["O", 0.9599, 0.286, 0.4975], ["Y", 0.0755, 0.9956, 0.3814], ["Be", 0.236, 0.186, 0.8115], ["Y", 0.699, 0.4426, 0.7474], ["O", 0.9286, 0.9976, 0.3238], ["Be", 0.7934, 0.8224, 0.499], ["O", 0.7176, 0.1071, 0.7062], ["Be", 0.6225, 0.4978, 0.3524], ["Y", 0.5536, 0.5756, 0.654], ["O", 0.3556, 0.7336, 0.5727], ["O", 0.692, 0.2611, 0.8878], ["O", 0.7545, 0.521, 0.3083], ["O", 0.8506, 0.5657, 0.6869], ["O", 0.9462, 0.7662, 0.3552], ["O", 0.3793, 0.819, 0.3441], ["Be", 0.303, 0.8957, 0.742], ["O", 0.8524, 0.649, 0.7937], ["O", 0.8008, 0.3168, 0.7719], ["Y", 0.3925, 0.1852, 0.6874], ["Be", 0.6233, 0.4534, 0.4384], ["Y", 0.5307, 0.9229, 0.6998], ["O", 0.3608, 0.8093, 0.7603], ["Y", 0.8007, 0.2917, 0.5506], ["O", 0.6265, 0.7396, 0.4853], ["O", 0.8959, 0.2214, 0.6119], ["Be", 0.5802, 0.1244, 0.4523], ["O", 0.4836, 0.6537, 0.4074], ["O", 0.3601, 0.592, 0.8041], ["O", 0.2438, 0.3166, 0.8461], ["O", 0.0715, 0.1847, 0.4039], ["Be", 0.0549, 0.3079, 0.6037], ["Y", 0.3958, 0.6076, 0.5114], ["Y", 0.2622, 0.7709, 0.4159], ["O", 0.7339, 0.774, 0.6606], ["Be", 0.1102, 0.3554, 0.5209], ["O", 0.6317, 0.0612, 0.8092], ["O", 0.0957, 0.4661, 0.5699], ["Y", 0.1393, 0.4816, 0.8065], ["Y", 0.759, 0.8111, 0.3551], ["Be", 0.7678, 0.5437, 0.5343], ["Be", 0.6738, 0.1714, 0.7532], ["O", 0.6129, 0.2628, 0.5891], ["O", 0.1372, 0.3381, 0.6611], ["O", 0.5868, 0.1499, 0.3915], ["O", 0.8315, 0.0018, 0.8029], ["O", 0.3514, 0.2713, 0.763], ["O", 0.4414, 0.0912, 0.4789], ["O", 0.8734, 0.2524, 0.3904], ["Y", 0.0379, 0.4287, 0.4295], ["Y", 0.292, 0.3143, 0.4196], ["O", 0.4345, 0.8146, 0.469], ["O", 0.8994, 0.5281, 0.5596], ["O", 0.1301, 0.7371, 0.6469], ["Be", 0.0391, 0.5546, 0.5386], ["O", 0.6961, 0.6023, 0.408], ["Y", 0.8367, 0.2141, 0.8433], ["O", 0.9832, 0.4076, 0.2949], ["O", 0.2668, 0.1629, 0.4872], ["O", 0.5661, 0.386, 0.6742], ["O", 0.1919, 0.9019, 0.7705], ["O", 0.5969, 0.5753, 0.7455], ["O", 0.3188, 0.1333, 0.3868], ["Y", 0.2185, 0.5801, 0.6444], ["Be", 0.0243, 0.9828, 0.6745], ["O", 0.1847, 0.5701, 0.3664], ["Be", 0.0529, 0.5241, 0.3327], ["Be", 0.635, 0.3904, 0.6201], ["O", 0.0469, 0.6044, 0.8221], ["Y", 0.812, 0.9846, 0.6148], ["O", 0.4415, 0.7024, 0.6671], ["O", 0.6698, 0.9267, 0.4021], ["O", 0.7608, 0.1472, 0.2927], ["O", 0.0253, 0.3647, 0.8866], ["O", 0.2846, 0.9648, 0.5813], ["Be", 0.2489, 0.8816, 0.6349], ["O", 0.7731, 0.7438, 0.2623], ["O", 0.0053, 0.2584, 0.7827], ["Be", 0.2892, 0.3511, 0.5899], ["O", 0.5916, 0.8229, 0.77], ["Be", 0.6886, 0.5947, 0.2779], ["Be", 0.9763, 0.1033, 0.775], ["Be", 0.7038, 0.3975, 0.8772], ["Y", 0.901, 0.7032, 0.6179], ["O", 0.8311, 0.9626, 0.5296], ["O", 0.6723, 0.1134, 0.4963], ["O", 0.2185, 0.4361, 0.4736], ["O", 0.8905, 0.8858, 0.4377], ["Be", 0.1127, 0.1976, 0.681], ["Be", 0.6836, 0.9613, 0.7961], ["Be", 0.5606, 0.8062, 0.4396], ["O", 0.8367, 0.5342, 0.8916], ["O", 0.5566, 0.3608, 0.3847], ["Y", 0.8508, 0.0819, 0.4542], ["O", 0.094, 0.0737, 0.7891], ["O", 0.9466, 0.5423, 0.3725], ["Y", 0.5788, 0.9932, 0.3333], ["O", 0.0813, 0.6148, 0.4791], ["Be", 0.0964, 0.9555, 0.7614], ["Y", 0.0364, 0.6806, 0.7373], ["O", 0.9625, 0.0884, 0.6972], ["Y", 0.4861, 0.2913, 0.5246], ["O", 0.3556, 0.9609, 0.683], ["Y", 0.7742, 0.7825, 0.7523], ["O", 0.5921, 0.8162, 0.2946], ["O", 0.3581, 0.2646, 0.596], ["O", 0.5945, 0.3925, 0.838], ["O", 0.0895, 0.5141, 0.7201], ["Y", 0.4603, 0.9538, 0.5408], ["Be", 0.581, 0.6159, 0.4426], ["O", 0.9854, 0.8659, 0.718], ["O", 0.6738, 0.5227, 0.5881], ["O", 0.2801, 0.3898, 0.3313], ["O", 0.982, 0.9295, 0.6133], ["O", 0.7013, 0.4291, 0.4865], ["O", 0.5857, 0.924, 0.6092], ["Y", 0.1693, 0.0732, 0.5681], ["Be", 0.4795, 0.2007, 0.3677], ["O", 0.3771, 0.5056, 0.5914], ["O", 0.8423, 0.7111, 0.5215], ["Y", 0.9643, 0.2058, 0.3198], ["O", 0.2977, 0.1113, 0.8544], ["Y", 0.9263, 0.2841, 0.7042], ["Be", 0.4329, 0.7345, 0.7809], ["O", 0.169, 0.8977, 0.4388], ["Y", 0.9443, 0.7094, 0.4463], ["O", 0.1403, 0.2672, 0.5635], ["O", 0.5458, 0.1894, 0.7479], ["Y", 0.5071, 0.164, 0.8347], ["Y", 0.3962, 0.6278, 0.3287], ["O", 0.1768, 0.1093, 0.6678], ["Y", 0.7628, 0.3201, 0.3326], ["Be", 0.8884, 0.6189, 0.3394], ["O", 0.4889, 0.4617, 0.4706], ["Be", 0.3014, 0.0661, 0.4489], ["Y", 0.445, 0.4565, 0.808], ["O", 0.5598, 0.558, 0.3102], ["H", 0.4812, 0.1956, 0.2721], ["H", 0.6428, 0.8099, 0.2642], ["H", 0.3438, 0.3764, 0.3099], ["H", 0.8695, 0.7898, 0.2576], ["H", 0.2305, 0.0159, 0.8527], ["H", 0.1816, 0.2963, 0.8758], ["H", 0.8919, 0.5128, 0.9148], ["H", 0.0384, 0.4127, 0.9205]]}, "definitions": "The barrier for holes is the channel's valence edge less the insulator's, and that for electrons is the insulator's conduction edge less the channel's. By our own rule, the glass's valence edge passes over one filled level for every 20 anions, which in oxides usually puts it 0.2 to 0.7 eV under the highest, and with nitrogen can put it further. Its conduction edge passes over up to as many empty levels that are spread over fewer than ten atoms.", "run_times": ["r²SCAN and HSE06 on the channel in our DFT code, 2 runs (3 to 12 atoms): 24 to 45 s each on 16 vCPUs (AMD EPYC, Intel Xeon).", "melt, quench and vibrations of the glass with PET-MAD, 6 runs (117 atoms): 1,626 to 2,444 s each on 4 vCPUs (AMD EPYC).", "r²SCAN relaxation of the glass in our DFT code, 6 runs (117 atoms): 111 to 686 s each on 16 vCPUs (AMD EPYC, Intel Xeon).", "levels of the glass in our DFT code, once with HSE06 and twice with dielectric-dependent PBE0, 6 runs (117 atoms): 167 to 436 s each on 16 vCPUs (AMD EPYC, Intel Xeon).", "melt and quench of the film with PET-MAD, 16 runs (147 atoms): 973 to 2,232 s each on 4 vCPUs (AMD EPYC, Intel Xeon).", "relaxation of the sheet on the film with PET-MAD and D3, 16 runs (183 atoms): 476 to 751 s each on 4 vCPUs (AMD EPYC).", "r²SCAN+rVV10 relaxation of the stack in our DFT code, 16 runs (183 atoms): 81 to 248 s each on 16 vCPUs (AMD EPYC, Intel Xeon)."]}